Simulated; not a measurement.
{"formula": "RuSi", "space_group": "P2_1/c", "property": "orbital make-up of the electronic states", "method": {"name": "r²SCAN, with Löwdin's projections of the states", "program": "our DFT code", "known_error": "In our tests on 61 crystals, our DFT code and VASP agreed within 0.05 eV on a centre and 1 point on a share nine times in ten, but another choice of orbitals often changes a share by 10 to 60% of itself, and typically moves a centre by 0.1 eV, or by 0.3 for an early metal's d and 0.7 for a metal's p."}, "notes": ["Our DFT code projects the states on free atoms' orbitals, made orthogonal by Löwdin's method, and our own script averages over energy, so counts and shares are approximate.", "A shell's centre is the mean energy of the middle 80% of its filled states, over all its element's atoms, and its marks are the means around their 10% and 90% points. Its count includes its share of the bonds, so a formally empty shell has one too.", "Energies are from the Fermi level, and states are counted down to −12 eV, or −17 for Si 3p. A shell may have gaps between its marks, so its centre is a mean and needn't be a level. Weight in a distant band can pull a mark far out, and the centre too.", "Densities of states are of both spins, and are converged to about 5%, except beside narrow peaks and in dips. Those at the Fermi level are averaged over about 0.1 eV, so beside a steep edge they take in its tail.", "The rest of the states lies in shells that aren't named, such as most elements' outer s, or in no orbital, as between the atoms. Most metals' empty p shells aren't projected on, so their neighbours' counts and shares take in part of that weight."], "values": {"filled_shells": {"Ru 4d": {"electrons_per_atom": 7.5, "centre_eV": -3.07, "lower_mark_eV": -6.4, "upper_mark_eV": -0.7}, "Si 3p": {"electrons_per_atom": 2.6, "centre_eV": -4.71, "lower_mark_eV": -8.9, "upper_mark_eV": -1.6}}, "states_at_the_fermi_level_per_eV_per_atom": 0.47, "mean_states_per_eV_per_atom_in_ranges_from_the_fermi_level": {"−1.5 to 0 eV": 0.68, "−0.3 to 0 eV": 0.5, "0 to 0.3 eV": 0.47, "0 to 1.5 eV": 0.33}, "shares_at_the_fermi_level_percent": {"Ru 4d": 73, "Si 3p": 18, "the rest": 9}, "states_at_the_fermi_level_per_eV_per_atom_of_its_element": {"Ru 4d": 0.68, "Si 3p": 0.17}}, "structure": {"cell": {"a": 4.588, "b": 4.633, "c": 5.408, "beta": 116.04}, "sites": [["Ru", "4e", 0.1914, 0.1475, 0.3887], ["Si", "4e", 0.3008, 0.6517, 0.5637]], "relaxed_in": "r²SCAN", "starting_structure": "a calculated one from the Alexandria database"}, "ground_state": {"method": "r²SCAN", "program": "our DFT code", "energy_above_hull_meV_per_atom": 77, "magnetic_order": "none"}, "notes_on_the_results": {"notes": ["Within 1.5 eV of the Fermi level the density of states, per eV and atom and averaged over about 0.1 eV, is highest (0.84) at −1.15 eV. Within 1.5 eV of the Fermi level it is lowest (0.036) at +1.45 eV.", "The remaining notes are on the crystal's structure and ground state.", "The crystal lies 77 meV per atom above another structure of this formula, one from the Materials Project in space group P2_13."]}, "run_times": {"this_property": ["Our DFT code, r²SCAN single point with density of states (8 atoms, 504 k-points, 3,136-point k-mesh for the density of states): 25 s on 16 vCPUs (AMD EPYC)."]}}